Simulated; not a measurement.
{"formula": "HfCu6Zn6", "space_group": "Immm", "property": "relaxed structure and formation energy", "method": {"name": "r²SCAN", "program": "dft", "known_error": "On alloys and other crystals with few anions or none in our tests, it missed measured formation enthalpies by 0.05 eV per atom and volumes by 1.5% on average."}, "notes": ["A learned potential took the relaxation's first steps, and DFT finished it. No distortion of lower symmetry was looked for, except any that an order of spins or orbitals brings, so the crystal may be unstable against one.", "The values with spin–orbit coupling rest on a further run, with no atom moved. All the others leave it out.", "The hull is built from a list of measured and predicted phases of these elements, in the same method. Most of those were relaxed by a learned potential and then loosely by DFT, which in a few left the potential's cell as it was.", "In our tests the cohesive energies of 22 transition metals missed by 0.4 eV per atom on average, and a compound carries its elements' errors in proportion.", "The states at the Fermi level are averaged over about 0.1 eV.", "A label such as Cu1 counts that element's sites, in the structure's order.", "The formation energy is relative to hcp Hf, fcc Cu and hcp Zn.", "Our list of phases has no other structure of this formula, so none was compared."], "values": {"formation_energy_eV_per_atom": -0.128, "energy_above_hull_meV_per_atom": 24, "cohesive_energy_eV_per_atom": 3.09, "band_gap_eV": 0.0, "states_at_fermi_level_per_eV_per_atom": 0.43, "unenhanced_sommerfeld_coefficient_mJ_per_K2_per_mol_of_atoms": 1.01, "density_g_per_cm3": 9.12, "volume_Å3_per_atom": 13.33, "magnetic_order": "none", "formation_energy_with_spin_orbit_eV_per_atom": -0.127, "band_gap_with_spin_orbit_eV": 0.0, "states_at_fermi_level_with_spin_orbit_per_eV_per_atom": 0.43, "dimensions_of_bonding": 3, "is_polar": false, "nearest_neighbours_Å": {"Cu–Cu": 2.41, "Cu–Zn": 2.46, "Hf–Zn": 2.89}, "neighbours": {"Hf": "8 Zn (2 at 2.89, 4 at 2.95 and 2 at 2.97 Å) and 12 Cu (4 at 3.04 and 8 at 3.23 Å)", "Cu1": "4 Cu at 2.47 Å, 6 Zn (2 at 2.51, 2 at 2.63 and 2 at 2.70 Å) and 2 Hf at 3.04 Å [distorted icosahedron]", "Cu2": "4 Cu (2 at 2.41 and 2 at 2.47 Å), 6 Zn (2 at 2.46, 2 at 2.57 and 2 at 2.58 Å) and 2 Hf at 3.23 Å [icosahedron]", "Zn1": "6 Cu (4 at 2.58 and 2 at 2.63 Å), 7 Zn (1 at 2.63, 2 at 2.89 and 4 at 3.04 Å) and 1 Hf at 2.89 Å", "Zn2": "6 Cu (4 at 2.57 and 2 at 2.70 Å), 7 Zn (1 at 2.60, 2 at 2.73 and 4 at 3.04 Å) and 1 Hf at 2.97 Å", "Zn3": "6 Cu (4 at 2.46 and 2 at 2.51 Å), 4 Zn (2 at 2.73 and 2 at 2.89 Å) and 2 Hf at 2.95 Å [distorted icosahedron]"}, "lowest_mixture_of_other_formulas": [{"formula": "Cu5Zn8", "space_group": "I-43m", "share_of_atoms": 0.565, "formation_energy_eV_per_atom": -0.126, "structure_is_from": "the Materials Project"}, {"formula": "HfCu4Zn", "space_group": "F-43m", "share_of_atoms": 0.328, "formation_energy_eV_per_atom": -0.169, "structure_is_from": "OQMD"}, {"formula": "Hf6Cu7Zn16", "space_group": "Fm-3m", "share_of_atoms": 0.108, "formation_energy_eV_per_atom": -0.238, "structure_is_from": "the Materials Project"}], "energy_above_that_mixture_meV_per_atom": 24}, "structure": {"cell": {"a": 4.821, "b": 8.415, "c": 8.545}, "sites": [["Hf", "2a", 0, 0, 0], ["Cu", "4h", 0, 0.2807, 0.5], ["Cu", "8k", 0.25, 0.25, 0.25], ["Zn", "4g", 0, 0.3437, 0], ["Zn", "4i", 0, 0, 0.3481], ["Zn", "4j", 0.5, 0, 0.1988]], "relaxed_in": "r²SCAN", "before_relaxation": {"source": "a calculated one from the Alexandria database", "space_group": "Immm", "cell": {"a": 4.928, "b": 8.51, "c": 8.635}, "sites": [["Hf", "2a", 0, 0, 0], ["Cu", "4h", 0, 0.2792, 0.5], ["Cu", "8k", 0.25, 0.25, 0.25], ["Zn", "4g", 0, 0.3411, 0], ["Zn", "4i", 0, 0, 0.3464], ["Zn", "4j", 0.5, 0, 0.1951]]}}, "notes_on_the_results": {"notes": ["No lower state came from starting with parallel or opposed spins."]}, "run_times": {"relaxation_and_ground_state": ["The learned potential PET-MAD, first guess at the structure, which DFT may not use (13 atoms): 13 s on 4 vCPUs (AMD EPYC).", "r²SCAN single point, 6 runs (13 atoms): from 11 s (180 k-points, light settings) to 59 s (180 k-points, spin-polarised, light settings) on 4 vCPUs (AMD EPYC), summing to 3.4 min.", "r²SCAN single point, 4 runs: from 11 s (13 atoms, 500 k-points) to 2.4 min (26 atoms, 128 k-points, spin-polarised, light settings) on 16 vCPUs, summing to 4.4 min.", "r²SCAN relaxation (13 atoms, 256 k-points, 7 steps): 40 s on 16 vCPUs (AMD EPYC).", "r²SCAN single point with band energies (13 atoms, 256 k-points, bands at 228 k-points): 20 s on 16 vCPUs (AMD EPYC).", "r²SCAN single point with density of states (13 atoms, 144 k-points, 1,152-point k-mesh for the density of states): 15 s on 16 vCPUs (AMD EPYC).", "r²SCAN+SOC single point with density of states (13 atoms, 144 k-points, 1,152-point k-mesh for the density of states): 6.8 min on 16 vCPUs (Intel Xeon).", "Together these used 3.6 vCPU-hours."]}}